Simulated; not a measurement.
{"formula": "V6C5", "space_group": "C2/m", "property": "orbital make-up of the electronic states", "method": {"name": "r²SCAN, with Löwdin's projections of the states", "program": "our DFT code", "known_error": "In our tests on 61 crystals, our DFT code and VASP agreed within 0.05 eV on a centre and 1 point on a share nine times in ten, but another choice of orbitals often changes a share by 10 to 60% of itself, and typically moves a centre by 0.1 eV, or by 0.3 for an early metal's d and 0.7 for a metal's p."}, "notes": ["Our DFT code projects the states on free atoms' orbitals, made orthogonal by Löwdin's method, and our own script averages over energy, so counts and shares are approximate.", "A shell's centre is the mean energy of the middle 80% of its filled states, over all its element's atoms, and its marks are the means around their 10% and 90% points. Its count includes its share of the bonds, so a formally empty shell has one too.", "Energies are from the Fermi level, and states are counted down to −17 eV. A shell may have gaps between its marks, so its centre is a mean and needn't be a level. Weight in a distant band can pull a mark far out, and the centre too.", "Densities of states are of both spins, and are converged to about 5%, except beside narrow peaks and in dips. Those at the Fermi level are averaged over about 0.1 eV, so beside a steep edge they take in its tail.", "The rest of the states lies in shells that aren't named, such as most elements' outer s, or in no orbital, as between the atoms. Most metals' empty p shells aren't projected on, so their neighbours' counts and shares take in part of that weight."], "values": {"filled_shells": {"V 3d": {"electrons_per_atom": 3.8, "centre_eV": -3.39, "lower_mark_eV": -7.9, "upper_mark_eV": -0.6}, "C 2p": {"electrons_per_atom": 3.3, "centre_eV": -4.7, "lower_mark_eV": -6.5, "upper_mark_eV": -3.0}}, "states_at_the_fermi_level_per_eV_per_atom": 0.56, "mean_states_per_eV_per_atom_in_ranges_from_the_fermi_level": {"−1.5 to 0 eV": 0.37, "−0.3 to 0 eV": 0.44, "0 to 0.3 eV": 0.48, "0 to 1.5 eV": 0.87}, "shares_at_the_fermi_level_percent": {"V 3d": 94, "C 2p": 4, "the rest": 2}, "states_at_the_fermi_level_per_eV_per_atom_of_its_element": {"V 3d": 0.97, "C 2p": 0.055}}, "structure": {"cell": {"a": 5.09, "b": 8.78, "c": 5.067, "beta": 109.67}, "sites": [["V", "4i", 0.2311, 0, 0.7695], ["V", "8j", 0.2345, 0.1805, 0.2446], ["C", "2a", 0, 0, 0], ["C", "4g", 0, 0.336, 0], ["C", "4h", 0, 0.1662, 0.5]], "relaxed_in": "r²SCAN", "starting_structure": "a calculated one from the Alexandria database"}, "ground_state": {"method": "r²SCAN", "program": "our DFT code", "energy_above_hull_meV_per_atom": 0, "magnetic_order": "none"}, "notes_on_the_results": {"notes": ["Within 1.5 eV of the Fermi level the density of states, per eV and atom and averaged over about 0.1 eV, is highest (1.63) at +1.45 eV. Within 1.5 eV of the Fermi level it is lowest (0.20) at −0.50 eV."]}, "run_times": {"this_property": ["Our DFT code, r²SCAN single point with density of states (11 atoms, 648 k-points, 3,584-point k-mesh for the density of states): 29 s on 16 vCPUs (AMD EPYC)."]}}